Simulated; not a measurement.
{"material": "perovskite SrZrO₃ with 1 Sr vacancy and 1 O vacancy in 8 formula units, in the lowest arrangement found, stress-free", "wanted": "its permittivity, soft modes and gap, as a capacitor's dielectric", "series": ["perovskite SrMO₃ with 1 Sr vacancy and 1 O vacancy in 8 formula units, in the lowest arrangement found, stress-free: M changes", "perovskite AZrO₃ with 1 A vacancy and 1 O vacancy in 8 formula units, in the lowest arrangement found, stress-free: A changes"], "method": "Plane-wave PAW DFT in VASP 6.6.1 (a patched build, r10), at 0 K and without spin, in a neutral periodic cell, Sr₇Zr₈O₂₃. It has a cutoff of 600 eV, mostly the GW potentials, a correction for Pulay stress, and 8 k-points, moved a quarter of a step off Γ. The learned potential PET-MAD relaxed all 2 distinct arrangements of the added and missing atoms. It then searched for distortions from 35 shaken starts, and PBEsol relaxed its lowest 3 minima and went on from the lowest. Each functional relaxed the atoms and the lattice itself, and went on downhill wherever a vibration at Γ was unstable, alone or with a strain, whose stiffness was taken from the learned potential. So only distortions with this cell's period were tried. Force constants are by central differences: along all 111 directions in PBEsol, and along the soft and polar ones (20 in r²SCAN+rVV10 and 21 in the LDA) in the others, with PBEsol's between the rest. Optical permittivities and Born charges are by perturbation theory, which VASP doesn't have for meta-GGAs. So each permittivity that is labelled r²SCAN+rVV10 has that functional's structure and forces, but PBEsol's optical part and Born charges on that structure. For fields of 1 MV/cm, the atoms are relaxed at fixed strain under the field's forces on their zero-field Born charges, with the symmetry that the field leaves. Gaps are on a finer mesh through Γ. A hybrid's is for the r²SCAN+rVV10 structure, as PBEsol's gap there plus the hybrid's change from it on a coarse mesh. The dielectric-dependent hybrid is PBE0 with its share of exact exchange set to 1 over PBEsol's mean optical permittivity there.", "definitions": "Permittivities are relative and at fixed strain, for one domain with classical ions at 0 K, and have no part from moving walls, hopping defects or carriers. a, b and c are the conventional axes of the ideal perovskite structure, as this cell deforms them. Where it shears them, values along a, b and c are along the three perpendicular directions that lie nearest to them. A mean is a third of the trace. A numerical range is for every force constant being 0.1 eV/Å² stiffer or softer, and a permittivity is given as over a value where a direction that carries a dipole is too flat to resolve. The permittivity between two fields is the change in electric displacement over the change in field, each applied to the relaxed cell. An axis's soft mode is the lowest transverse vibration that gives at least a tenth of the ions' permittivity along it, or else the one that gives most. Where several give about a tenth, a slight change in the forces can change which that is. A negative frequency is an imaginary one. A polar distortion is one that allows a polarisation which the ions on their ideal sites wouldn't, and may be only a dopant's off-centring. Shifts are from the nearest ideal sites, less the anions' mean shift. Their polarisation has no part from the electrons, and includes that of the atoms that move around a dopant or vacancy, which isn't ferroelectricity. Space groups hold within 0.012 Å, and coordinations are Hoppe's effective ones. A cell's framework is the bonds of the cations on Zr's sites, up to 1.3 times each one's mean length. The cell counts as its phase while it keeps most of the ideal framework's bonds, gains few others, and keeps roughly its shape, so it may be tilted, distorted, or rebuilt around a dopant.", "known_errors": ["Against measurements, where the first method is judged by marks that were set beforehand. In these checks alone, a cell with any polar distortion counts as having a 1/ε of 0, since none of the measured crystals is ferroelectric.", "1/ε of zirconates, hafnates, scandates and like perovskites at room temperature, in r²SCAN+rVV10, PBEsol and the LDA: 22 values are off by a mean 10%, 13% and 11%, or with signs −2.5%, −8% and −2.3% (mark 20%). That passes.", "1/ε between undoped oxides or their axes, in r²SCAN+rVV10, PBEsol and the LDA: 20 changes are off by 23%, 24% and 26% of their mean size (mark 50%); the sign is right in 20, 20 and 20 of 20 (mark 80%). That passes. Scored again afterwards, with each polar cell's own permittivity: 20 changes are off by 24%, 26% and 26% of their mean size; the sign is right in 20, 19 and 20 of 20.", "1/ε with doping or alloying, in rutile, perovskites and MgO, where Al in rutile has only a sign, in r²SCAN+rVV10, PBEsol and the LDA: 7 changes are off by 132%, 122% and 136% of their mean size (mark 50%); the sign is right in 8, 5 and 7 of 10 (mark 80%). That misses. Scored again afterwards, with each polar cell's own permittivity: 7 changes are off by 62%, 72% and 63% of their mean size; the sign is right in 8, 6 and 7 of 10.", "The permittivity in a field has no check against measurements for such oxides.", "Undoped oxides' soft modes at room temperature, in r²SCAN+rVV10, PBEsol and the LDA: 11 values are off by a mean 17%, 27% and 15%, or with signs −14%, −27% and −9% (mark 15%). That misses.", "Undoped oxides' lattice constants at room temperature, in r²SCAN+rVV10, PBEsol and the LDA: 12 values are off by a mean 0.2%, 0.3% and 1.2%, or with signs −0.2%, −0.3% and −1.2% (mark 0.5%). That passes.", "Undoped oxides' optical permittivity, which for the first method is PBEsol's on its structure, in r²SCAN+rVV10, PBEsol and the LDA: 7 values are off by a mean 15%, 16% and 15%, or with signs 15%, 16% and 15% (mark 10%). That misses.", "Undoped oxides' gaps, mostly optical ones, in HSE06, the dielectric-dependent hybrid, r²SCAN+rVV10, PBEsol and the LDA: 18 values are off by a mean 8%, 6%, 29%, 42% and 40%, or with signs −2.6%, 3.0%, −29%, −42% and −40% (mark 10%); 11 changes are off by 38%, 20%, 38%, 48% and 43% of their mean size (mark 50%); the sign is right in 10, 11, 10, 9 and 10 of 11 (mark 80%). That passes.", "A ferroelectric cell's permittivity is that of one frozen domain. So a dopant or strain that makes it more polar can lower it here, and yet raise it at room temperature, by bringing the Curie point nearer. No such permittivity has a check against measurements.", "A finer k-mesh moved a soft mode's force constant by up to 0.1 eV/Å² in rutile, anatase and SrTiO₃, which is about 3% of a permittivity of 100, and 30% of one of 1,000. Equivalent axes can differ by as much. Four cases were repeated whole on finer meshes, which moved their gaps by under 1%.", "In the first 63 repeats in Quantum ESPRESSO, with other potentials, PBEsol's 1/ε differed by a median 3%. Soft crystals differed more: KTaO₃'s permittivity was about 330 here and 2,500 there, and BaO's 109 and 75.", "A doped cell is one arrangement, and not an average over them. So the arrangement, and the cell's shape, can decide the sign of a change, and of a trend with the share.", "The learned potential slightly favours polar forms. Of the first 135 cells that were searched again from another seed, two ended lower, by 1 and 4 meV per formula unit. "], "doubts": ["Some of these results are doubtful; see the notes after them."], "static_permittivity_along_a_b_c": {"r²SCAN+rVV10": [30.5, 29.0, 28.2], "LDA": [29.1, 28.1, 26.3]}, "mean_static_permittivity": {"r²SCAN+rVV10": 29.2, "LDA": 27.8}, "principal_static_permittivities": {"r²SCAN+rVV10": [25.5, 30.5, 31.7], "LDA": [24.5, 29.1, 29.9]}, "optical_permittivity_along_a_b_c": {"LDA": [4.4, 4.53, 4.58]}, "soft_mode_along_a_b_c_per_cm": {"r²SCAN+rVV10": [216, 221, 223], "LDA": [216, 220, 222]}, "its_share_of_the_ions'_permittivity": {"r²SCAN+rVV10": [0.24, 0.14], "LDA": [0.12, 0.17]}, "gap_eV": {"r²SCAN+rVV10": 3.28, "LDA": 3.03, "HSE06": 4.46, "dielectric-dependent hybrid": 4.97}, "dielectric-dependent_hybrid's_share_of_exact_exchange": 0.222, "space_group": {"r²SCAN+rVV10": "Pm, with a polar distortion", "PBEsol": "Pm, with a polar distortion", "LDA": "Pm, with a polar distortion"}, "a_b_c_A": {"r²SCAN+rVV10": [4.118, 4.089, 4.101], "LDA": [4.075, 4.041, 4.059]}, "angles_deg": {"r²SCAN+rVV10": [89.4, 90.0, 90.0], "LDA": [89.3, 90.0, 90.0]}, "volume_per_formula_unit_A3": {"r²SCAN+rVV10": 69.06, "LDA": 66.85}, "mean_polar_shift_of_Zr_along_a_b_c_A": {"r²SCAN+rVV10": [0.0, -0.019, 0.038], "LDA": [0.0, -0.017, 0.04]}, "polarisation_of_the_ions'_shifts_by_formal_charges_uC_per_cm2": {"r²SCAN+rVV10": 6.5, "LDA": 7.1}, "mean_angle_at_the_anions_that_join_octahedra_deg": {"r²SCAN+rVV10": 157.9, "LDA": 156.4}, "what_explains_them_in_r²SCAN+rVV10": {"by_element": {"Sr": {"mean_bond_A": 2.67, "shortest_bond_A": 2.493, "coordination": 7.9, "largest_shift_A": 0.3}, "Zr": {"mean_bond_A": 2.08, "shortest_bond_A": 1.972, "coordination": 5.7, "largest_shift_A": 0.19}, "O": {"largest_shift_A": 0.67}}, "framework's_bonds": {"ideal": 46, "lost": 0, "new": 0}, "cations_on_the_sites_beside_each_anion_vacancy": ["Zr Zr"], "valence_edge": {"over_the_mean_potential_at_the_oxygen_cores_eV": 121.76, "elements'_shares": {"O": 0.96}}, "conduction_edge": {"over_the_mean_potential_at_the_oxygen_cores_eV": 125.04, "elements'_shares": {"Zr": 0.56, "O": 0.3, "Sr": 0.13}}}, "changes": {"from": "perovskite SrZrO₃, stress-free", "1000 over the mean static permittivity": {"r²SCAN+rVV10": 5.1, "LDA": 5.4, "methods_agree_on_the_sign": "yes"}, "the permittivity between fields of ±1 MV/cm along the most polarisable axis": {"r²SCAN+rVV10": -5.5, "LDA": -5.9, "methods_agree_on_the_sign": "yes"}, "the gap, in eV": {"r²SCAN+rVV10": -1.02, "LDA": -0.77, "HSE06": -0.89, "dielectric-dependent hybrid": -0.8, "methods_agree_on_the_sign": "yes"}}, "r²SCAN+rVV10_structure": {"cell_A": [[8.236, 0.0, 0.0], [0.0, 8.179, 0.041], [0.0, 0.041, 8.202]], "fractional_positions": {"Sr": "0.0000 0.9955 0.9922; 0.0000 0.9744 0.4838; 0.0000 0.4964 0.0122; 0.5000 0.9898 0.0326; 0.5000 0.9905 0.4875; 0.5000 0.5234 0.0162; 0.5000 0.5179 0.5102", "Zr": "0.2477 0.2527 0.2532; 0.2721 0.2452 0.7525; 0.2457 0.7457 0.2522; 0.2456 0.7509 0.7513; 0.7523 0.2527 0.2532; 0.7279 0.2452 0.7525; 0.7543 0.7457 0.2522; 0.7544 0.7509 0.7513", "O": "0.1902 0.2398 0.9875; 0.0000 0.2118 0.2843; 0.2839 0.0017 0.2603; 0.3024 0.2645 0.5011; 0.1880 0.0115 0.7267; 0.2851 0.7782 0.9990; 0.0000 0.7838 0.2186; 0.2359 0.5003 0.2086; 0.2355 0.7527 0.5005; 0.0000 0.7209 0.8012; 0.2911 0.4977 0.7680; 0.8098 0.2398 0.9875; 0.5000 0.2681 0.1934; 0.7161 0.0017 0.2603; 0.6976 0.2645 0.5011; 0.5000 0.1866 0.7979; 0.8120 0.0115 0.7267; 0.7149 0.7782 0.9990; 0.5000 0.7207 0.2750; 0.7641 0.5003 0.2086; 0.7645 0.7527 0.5005; 0.5000 0.7885 0.7226; 0.7089 0.4977 0.7680"}}, "notes_on_the_results": {"doubts": ["In PBEsol the cell is polar, so its permittivity may be a frozen ferroelectric's, and far from that at room temperature."]}, "run_times": ["a search with the learned potential PET-MAD (38 atoms): 286 s on 16 vCPUs (AMD EPYC).", "PBEsol relaxation in VASP, 4 runs (38 atoms): 235 to 444 s each on 32 vCPUs (AMD EPYC, Intel Xeon).", "PBEsol forces on displaced atoms in VASP, 7 runs (38 atoms): 1,332 to 5,469 s each on 32 vCPUs (AMD EPYC, Intel Xeon).", "r²SCAN+rVV10 relaxation in VASP (38 atoms): 1,048 s on 32 vCPUs (AMD EPYC).", "PBEsol permittivity and Born charges by perturbation theory in VASP, 2 runs (38 atoms): 1,259 to 2,151 s each on 32 vCPUs (AMD EPYC).", "r²SCAN+rVV10 forces on displaced atoms in VASP, 6 runs (38 atoms): 788 to 1,736 s each on 32 vCPUs (AMD EPYC, Intel Xeon).", "r²SCAN+rVV10 relaxation under constant forces in VASP (38 atoms): 1,241 s on 32 vCPUs (Intel Xeon).", "r²SCAN+rVV10 levels on a fine mesh in VASP (38 atoms): 935 s on 32 vCPUs (Intel Xeon).", "PBEsol relaxation under constant forces in VASP (38 atoms): 270 s on 32 vCPUs (AMD EPYC).", "PBEsol levels on a fine mesh in VASP, 2 runs (38 atoms): 738 to 754 s each on 32 vCPUs (AMD EPYC).", "LDA relaxation in VASP (38 atoms): 368 s on 32 vCPUs (AMD EPYC).", "LDA forces on displaced atoms in VASP, 4 runs (38 atoms): 210 to 2,061 s each on 32 vCPUs (AMD EPYC, Intel Xeon).", "LDA permittivity and Born charges by perturbation theory in VASP (38 atoms): 995 s on 32 vCPUs (AMD EPYC).", "LDA relaxation under constant forces in VASP (38 atoms): 280 s on 32 vCPUs (AMD EPYC).", "LDA levels on a fine mesh in VASP (38 atoms): 581 s on 32 vCPUs (AMD EPYC).", "HSE06 single point in VASP (38 atoms): 1,181 s on 32 vCPUs (Intel Xeon).", "dielectric-dependent hybrid single point in VASP (38 atoms): 931 s on 32 vCPUs (AMD EPYC)."]}